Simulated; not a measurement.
{"series": "Selective deposition: a molecule's loss from a layer of BuSH [butanethiol] on bare Cu(111), by each co-reactant", "what_changes": "the co-reactant", "about": "These values are gathered from the members' own records, and the series may have further members that aren't given here. A pair of members is compared in the methods that have both. The methods disagree on it if two put it in opposite orders, each by more than any stated margin, and it's otherwise too close to tell if one is within that margin. Signs are counted likewise. A percentage is null where the mean size is within the margin. Agreement between methods doesn't show that they're right.", "quantities": [{"quantity": "the energy of the fastest reaction's top, from the reactants, in eV", "methods_and_checks": ["Each member is the first loss from one small, full layer, of a molecule from its better-held half (or of the nearest pairs, for a disulfide). A molecule's going back as it came is left out of the losses by heat. Which sorts were searched depends on what lies near those molecules, such as a proton of the face's, so a difference between members may be their packings' doing. A lower path, or another reaction altogether, may exist. Plane-wave PAW DFT on slabs in the DFT code. Learned potentials proposed the structures, r²SCAN+rVV10 converged them, and any other method is a single point on those. Energies have no zero-point terms. The fastest of the searched reactions is taken for each member, by transition-state theory at 250 °C and 10 Pa, so its sort can change along the series. No rate can exceed the gas's collisions with a site. A star marks what is bound to the surface, and an amorphous face is one small patch, whose sites may not be typical. A product can fall back until its by-product leaves, or until a further step uses it up, which is assumed to take a second. An H atom that splits off an arriving molecule on a metal is assumed not to return. This method's transition states missed our check against measurements: r²SCAN+rVV10 put 18 of 19, mostly of small molecules on silicon and metals, lower against the gas than experiments do, and was off by 0.38 eV on average (76% of their mean size, or 3.7 decades in a rate at 250 °C), and rev-vdW-DF2 by 0.30 eV (59%). A second check judged r²SCAN+rVV10's mean errors by pass marks that we fixed beforehand. Its measurements are mostly of small molecules, and its desorptions mostly of weakly bound ones, near 200 K. The 55 free-energy barriers to desorption from metals were 22% off, mostly too high, which passes, but is no better than guessing one value for all (rev-vdW-DF2 was 30% off, mostly too low, and misses). Without Au and Ag r²SCAN+rVV10's error is 32%, which would miss. The 31 on bare oxides and graphite were 18% off, which passes (rev-vdW-DF2 was 29% off, and misses). The 20 prefactors of desorption were 1.5 decades off, mostly too high, which only just passes, but is no better than guessing one value for all. The 16 free-energy barriers to a first reaction on metals were 26% off, mostly too low, which misses (rev-vdW-DF2 was 26% off, mostly too low, and misses). The 14 free-energy barriers to a layer's decomposition on metals were 51% off, mostly too high, which misses, and is no better than guessing one value for all (rev-vdW-DF2 was 50% off, and misses). The worst was four times too high, in a perfect layer that left its fragments no free site, and 3 more layers gave no value. The 10 chances that a precursor reacts at a collision were 4.2 decades off, too high in 8, which misses, and is no better than guessing one value for all (rev-vdW-DF2 was 4.0 decades off, too high in 8, and misses). About half of those references are our estimates from the dose that saturates a face, whereas the calculation is for its best site. The 12 chances that H₂ or CH₄ reacts at a collision with a metal were 1.6 decades off, too high in 12, which passes (rev-vdW-DF2 was 1.0 decades off, too high in 10, and passes). The 43 full layers' densities were 27% off, which misses. On metals the outcome was right for 42 of 43 molecules that react on heating, and 18 of 27 that leave whole, which misses. Another 5 of its slowest cases hadn't ended. No rate was checked for a precursor of Mo, Ru or Hf, on a native oxide, or for any precursor on a layer. These are calculated steps on ideal slabs, and no forecast of whether or where a film grows, even where the methods agree. A rule that we built on such steps called 22 of 50 published cases of selective deposition rightly (44%), where always saying “no selectivity” gets 25."], "members": [{"member": "H₂ [hydrogen]", "note": "C₄H₉S* + H₂ → BuSH + H*. In r²SCAN+rVV10 its products lie 0.52 eV above that top, which can matter more to its rate. Its cell is the wider one. ", "r²SCAN+rVV10": 1.17, "rev-vdW-DF2": 1.17, "optB88-vdW": 1.22}, {"member": "NH₃ [ammonia]", "note": "C₄H₉S* + NH₃ → BuSH + NH₂*. A stretch of its way has no located saddle, and a higher one may lie there. In r²SCAN+rVV10 its products lie 0.88 eV above that top, which can matter more to its rate. Its cell is the wider one.", "r²SCAN+rVV10": 1.56, "rev-vdW-DF2": 1.52, "optB88-vdW": 1.49}]}, {"quantity": "the fastest reaction's effective free-energy barrier G at 250 °C and 10 Pa, in eV, such that its rate for a site is (kT/h) exp(−G/kT)", "methods_and_checks": ["Each member is the first loss from one small, full layer, of a molecule from its better-held half (or of the nearest pairs, for a disulfide). A molecule's going back as it came is left out of the losses by heat. Which sorts were searched depends on what lies near those molecules, such as a proton of the face's, so a difference between members may be their packings' doing. A lower path, or another reaction altogether, may exist. Plane-wave PAW DFT on slabs in the DFT code. Learned potentials proposed the structures, r²SCAN+rVV10 converged them, and any other method is a single point on those. Energies have no zero-point terms. The fastest of the searched reactions is taken for each member, by transition-state theory at 250 °C and 10 Pa, so its sort can change along the series. No rate can exceed the gas's collisions with a site. A star marks what is bound to the surface, and an amorphous face is one small patch, whose sites may not be typical. A product can fall back until its by-product leaves, or until a further step uses it up, which is assumed to take a second. An H atom that splits off an arriving molecule on a metal is assumed not to return. This method's transition states missed our check against measurements: r²SCAN+rVV10 put 18 of 19, mostly of small molecules on silicon and metals, lower against the gas than experiments do, and was off by 0.38 eV on average (76% of their mean size, or 3.7 decades in a rate at 250 °C), and rev-vdW-DF2 by 0.30 eV (59%). A second check judged r²SCAN+rVV10's mean errors by pass marks that we fixed beforehand. Its measurements are mostly of small molecules, and its desorptions mostly of weakly bound ones, near 200 K. The 55 free-energy barriers to desorption from metals were 22% off, mostly too high, which passes, but is no better than guessing one value for all (rev-vdW-DF2 was 30% off, mostly too low, and misses). Without Au and Ag r²SCAN+rVV10's error is 32%, which would miss. The 31 on bare oxides and graphite were 18% off, which passes (rev-vdW-DF2 was 29% off, and misses). The 20 prefactors of desorption were 1.5 decades off, mostly too high, which only just passes, but is no better than guessing one value for all. The 16 free-energy barriers to a first reaction on metals were 26% off, mostly too low, which misses (rev-vdW-DF2 was 26% off, mostly too low, and misses). The 14 free-energy barriers to a layer's decomposition on metals were 51% off, mostly too high, which misses, and is no better than guessing one value for all (rev-vdW-DF2 was 50% off, and misses). The worst was four times too high, in a perfect layer that left its fragments no free site, and 3 more layers gave no value. The 10 chances that a precursor reacts at a collision were 4.2 decades off, too high in 8, which misses, and is no better than guessing one value for all (rev-vdW-DF2 was 4.0 decades off, too high in 8, and misses). About half of those references are our estimates from the dose that saturates a face, whereas the calculation is for its best site. The 12 chances that H₂ or CH₄ reacts at a collision with a metal were 1.6 decades off, too high in 12, which passes (rev-vdW-DF2 was 1.0 decades off, too high in 10, and passes). The 43 full layers' densities were 27% off, which misses. On metals the outcome was right for 42 of 43 molecules that react on heating, and 18 of 27 that leave whole, which misses. Another 5 of its slowest cases hadn't ended. No rate was checked for a precursor of Mo, Ru or Hf, on a native oxide, or for any precursor on a layer. These are calculated steps on ideal slabs, and no forecast of whether or where a film grows, even where the methods agree. A rule that we built on such steps called 22 of 50 published cases of selective deposition rightly (44%), where always saying “no selectivity” gets 25."], "members": [{"member": "H₂ [hydrogen]", "note": "C₄H₉S* + H₂ → BuSH + H*. In r²SCAN+rVV10 its products lie 0.52 eV above that top, which can matter more to its rate. In r²SCAN+rVV10 that rate is 10^-8.4 s⁻¹. Its cell is the wider one. ", "r²SCAN+rVV10": 2.22, "rev-vdW-DF2": 2.16, "optB88-vdW": 2.25}, {"member": "NH₃ [ammonia]", "note": "C₄H₉S* + NH₃ → BuSH + NH₂*. A stretch of its way has no located saddle, and a higher one may lie there. In r²SCAN+rVV10 its products lie 0.88 eV above that top, which can matter more to its rate. In r²SCAN+rVV10 that rate is 10^-16.4 s⁻¹. Its cell is the wider one.", "r²SCAN+rVV10": 3.06, "rev-vdW-DF2": 2.84, "optB88-vdW": 2.99}]}]}